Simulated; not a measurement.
{"formula": "Ti5Fe4Ir", "space_group": "P4/mmm", "property": "plasma frequency and Fermi velocity", "method": {"name": "r²SCAN", "program": "The DFT code and BoltzTraP2 26.3.1", "known_error": "In our tests on 28 metals, its plasma frequencies missed the measured ones by 13% in the median and were mostly too high, most of all in the magnets Fe and FeSn, at 1.7 and 2.6 times the measured."}, "notes": ["BoltzTraP2 interpolated the bands from 387 irreducible k-points. The sums over the Fermi surface are at 300 K, without spin–orbit coupling. The plasma frequency is Drude's, unscreened. All electrons are taken to have one mean free path λ, which isn't calculated. Correlations that make electrons heavier are left out.", "These are the figures of the magnetic order that is given, and can change much with that order.", "The remaining notes are on the crystal's structure and ground state.", "r²SCAN puts the magnetic metals Cr, Fe and Co too low in energy beside many of their compounds, so one that has been made can seem unstable, most of all where that element is among its competing phases.", "r²SCAN can give a metal moments that are too large, or that the real one lacks, and can choose the wrong order."], "caution": "The crystal's structure or ground state is in some doubt; see the notes after the results.", "values": {"plasma_frequency_eV": 4.15, "rms_fermi_velocity_1e5_m_per_s": 4.12, "resistivity_times_mean_free_path_1e-16_ohm_m2": 13.1, "lowest_plasma_frequency_eV": 3.98, "highest_plasma_frequency_eV": 4.23, "resistivity_times_mean_free_path_along_best_axis_1e-16_ohm_m2": 12.1, "resistivity_times_mean_free_path_along_worst_axis_1e-16_ohm_m2": 16.0, "spin_polarisation_of_current_percent": 65}, "structure": {"cell": {"a": 3.003, "c": 15.196}, "sites": [["Ti", "1a", 0, 0, 0], ["Ti", "2g", 0, 0, 0.1976], ["Ti", "2g", 0, 0, 0.3917], ["Fe", "2h", 0.5, 0.5, 0.0992], ["Fe", "2h", 0.5, 0.5, 0.2989], ["Ir", "1d", 0.5, 0.5, 0.5]], "relaxed_in": "r²SCAN", "starting_structure": "a calculated one from the Alexandria database"}, "ground_state": {"method": "r²SCAN", "program": "dft", "energy_above_hull_meV_per_atom": 19, "magnetic_order": "ferrimagnetic", "kind_of_order_is_decided_in_this_method": false}, "notes_on_the_results": {"notes": ["The plasma frequency is 4.23 eV in the ab plane and 3.98 along c, with a root mean square of 4.15.", "The resistivity times λ is 12.1 × 10⁻¹⁶ Ω m² in the ab plane and 16.0 along c, with a harmonic mean of 13.1.", "The mean plasma frequency is 3.77 eV for the majority spin and 1.74 eV for the minority spin, which add in squares. In these sums the two spins have 0.29 and 0.24 states per eV and atom, with root-mean-square velocities of 5.05 and 2.56 × 10⁵ m/s. With one relaxation time, the current's spin polarisation is 65%, in favour of the majority spin.", "The remaining notes are on the crystal's structure and ground state.", "The magnetic order is undecided, since the lowest states are too close to rank with confidence."]}, "run_times": {"this_property": ["r²SCAN single point with band energies, 5 runs (10 atoms, 676 k-points, spin-polarised): from 20 s (bands at 70 k-points) to 35 s (bands at 320 k-points) on 16 vCPUs (AMD EPYC), summing to 2.2 min.", "BoltzTraP2, band interpolation and Boltzmann transport, 3 runs (10 atoms, 22 bands): from 7 s (70 irreducible k-points) to 16 s (387 irreducible k-points) on 4 vCPUs (AMD EPYC), summing to 32 s.", "Together these used 37 vCPU-minutes."]}}